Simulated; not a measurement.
{"formula": "ScHf3Pd4", "space_group": "Pm", "property": "electric field gradients and quadrupole couplings", "method": {"name": "r²SCAN", "program": "our DFT code", "known_error": "In our tests on 74 crystals, 83 quadrupole couplings of various elements lay typically 10% from the measured ones, and within 25% four times in five, though small ones can be far off."}, "notes": ["The gradients are for atoms at rest. Vzz is the tensor's principal value of largest size. A coupling is the size of eQVzz/h, for the isotope's tabulated quadrupole moment Q (Stone, IAEA, INDC(NDS)-0833, 2021). A site's number counts its element's sites in the structure's order.", "Spin–orbit coupling is left out, which can move the gradients at and beside Hf. In our tests it moved some heavy elements' by next to nothing, and Bi's in Bi₂Se₃ by over half."], "caution": "Some of these results are doubtful; see the notes after them.", "values": {"sites": {"Sc": {"Vzz_1e21_V_per_m2": 2.55, "asymmetry": 0.82, "Vzz_axis": "at 27° to its shortest bond (to Pd)", "isotope": "45Sc", "quadrupole_coupling_size_MHz": 13.6, "highest_NQR_line_MHz": 2.7}, "Hf1": {"Vzz_1e21_V_per_m2": 16.6, "asymmetry": 0.38, "isotope": "177Hf", "quadrupole_coupling_size_MHz": 1356, "highest_NQR_line_MHz": 286}, "Hf2": {"Vzz_1e21_V_per_m2": 15.7, "asymmetry": 0.67, "isotope": "177Hf", "quadrupole_coupling_size_MHz": 1276, "highest_NQR_line_MHz": 260}, "Hf3": {"Vzz_1e21_V_per_m2": 16.5, "asymmetry": 0.94, "isotope": "177Hf", "quadrupole_coupling_size_MHz": 1346, "highest_NQR_line_MHz": 261}, "Pd1": {"Vzz_1e21_V_per_m2": -8.72, "asymmetry": 0.57, "isotope": "105Pd", "quadrupole_coupling_size_MHz": 139, "highest_NQR_line_MHz": 39.5}, "Pd2": {"Vzz_1e21_V_per_m2": -7.17, "asymmetry": 0.9, "isotope": "105Pd", "quadrupole_coupling_size_MHz": 114, "highest_NQR_line_MHz": 30.8}, "Pd3": {"Vzz_1e21_V_per_m2": -6.33, "asymmetry": 0.91, "isotope": "105Pd", "quadrupole_coupling_size_MHz": 101, "highest_NQR_line_MHz": 27.1}, "Pd4": {"Vzz_1e21_V_per_m2": 6.77, "asymmetry": 0.99, "isotope": "105Pd", "quadrupole_coupling_size_MHz": 108, "highest_NQR_line_MHz": 28.6}}}, "structure": {"cell": {"a": 5.241, "b": 4.46, "c": 6.356, "beta": 90.47}, "sites": [["Sc", "1a", 0, 0, 0], ["Hf", "1a", 0.2036, 0, 0.499], ["Hf", "1b", 0.4996, 0.5, 0.1372], ["Hf", "1b", 0.6976, 0.5, 0.634], ["Pd", "1a", 0.5064, 0, 0.8613], ["Pd", "1a", 0.6891, 0, 0.3574], ["Pd", "1b", 0.0121, 0.5, 0.2842], ["Pd", "1b", 0.1899, 0.5, 0.7716]], "relaxed_in": "r²SCAN", "starting_structure": "a guess, made by putting other elements into another crystal's structure, and relaxing or resizing it with learned potentials"}, "ground_state": {"method": "r²SCAN", "program": "our DFT code", "energy_above_hull_meV_per_atom": 19, "magnetic_order": "none"}, "notes_on_the_results": {"notes": ["The gradient at Pd1, Pd2, Pd3 and Pd4 is what is left of large parts that cancel. In our repeats of gradients over 0.3 × 10²¹ V/m² that passed our other checks, our DFT code's and VASP's sizes differed by over a quarter at 3 of 36 sites of Pd and 12 of 55 of Pt.", "At Hf1, Hf2, Hf3, Pd1, Pd2, Pd3 and Pd4, a coarser mesh of k-points may change the gradient by up to a quarter, or by 0.04 × 10²¹ V/m² where it is small.", "Where the asymmetry is near 1, Vzz's sign and axis say little."]}, "run_times": {"this_property": ["Our DFT code, r²SCAN single point with electric field gradients, 2 runs (8 atoms): 38 s (1,200 k-points) and 75 s (2,574 k-points) on 16 vCPUs."]}}